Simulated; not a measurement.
{"material": "amorphous SiO₂/largely crystalline HfO₂ with an oxide layer of 75% Mo and 25% Sc", "family": "dipole layers between amorphous silica and largely crystalline hafnia", "design": {"dopant": "Sc", "codopant": "Mo", "share": 75}, "added_cations_1e14_per_cm2": {"Mo": 5.44, "Sc": 1.81}, "method": "Learned potentials made this structure. NEP89 quenched the two films, and PET-MAD relaxed them, and then, with every mass set to 25 u, melted the middle of the stack at 5000 K, held it at 3200 K for 4.5 ps, cooled it to 1400 K in 9 ps and then to 100 K, and relaxed it. r²SCAN at 500 eV (PAW, Γ point, dipole correction) then relaxed it for up to 12 steps, towards 0.12 eV/Å. Atoms tagged 0 stayed where the potentials put them, and those tagged 2 moved as one body. The undoped stacks' and crystalline oxides' values were calculated beforehand in the DFT code, with the same PAW files. A threshold shift is the vacuum step of a blank, which is the same stack with a layer of HfO₂, less this stack's.", "check_against_measurements": "This method missed its check: for six elements, differences between mean shifts were 0.32 V off, where 0.25 was allowed and predicting no change gives 0.44. That supports a large change's direction, and not its size. The other quantities are unchecked. No measured shift was compared for Mo. Measured with Sc alone, in other stacks: −0.05 V for a whole film of its oxide, with fixed charge taken out (Adachi et al., ECS Transactions 11(4), 157, 2007).", "limits": "There is no silicon channel, gate metal or fixed charge, and the layer was put at the interface by hand. The potentials have no explicit long-range electrostatics. PET-MAD's energies favour large dipoles more than r²SCAN's do, so it probably exaggerates differences between layers. The slab's free faces can set its gap. The melt's height is fixed by an assumed volume for each oxide, which the added thickness mostly repeats.", "note": "This is one small glass. Its step scatters from glass to glass by 0.6 to 1.2 V, depending on the layer, so only the mean of many is a prediction. A state's shares are as the DFT code divides it among the atoms, and another division would give other shares.", "zero_of_the_shifts": "The blank only adds HfO₂ to HfO₂, which should shift nothing, yet its vacuum step lies 0.26 ± 0.05 V from that of the stack with no layer, for an unknown cause. So the zero of these shifts is unsure by about that much, and those from the blank were mostly more negative than the measured ones. This layer's mean shift is negative from the blank and positive from the stack with no layer, so the calculation doesn't show which way it moves a threshold.", "threshold_shift_of_all_cells_V": {"mean": -0.142, "standard_error": 0.07, "cells": 127, "mean_from_the_stack_with_no_layer": 0.121}, "r2SCAN": {"vacuum_step_hafnia_less_silica_eV": -0.713, "slab_gap_eV": 1.981, "highest_filled_state_shares": {"O": 0.95, "Si": 0.02, "Hf": 0.03, "Mo": 0.0, "Sc": 0.0}, "lowest_empty_state_shares": {"O": 0.38, "Si": 0.01, "Hf": 0.02, "Mo": 0.58, "Sc": 0.01}, "threshold_shift_V": -0.812, "largest_force_left_eV_per_angstrom": 0.113, "dopants": {"Mo": {"effective_coordination_number": 4.07, "oxygen_bond_angstrom": 1.796, "share_of_its_oxygens_on_Si": 0.19, "share_of_its_oxygens_on_Hf": 0.42}, "Sc": {"effective_coordination_number": 5.44, "oxygen_bond_angstrom": 2.1, "share_of_its_oxygens_on_Si": 0.25, "share_of_its_oxygens_on_Hf": 0.33}}, "Si_O_Si_bridges": 42, "oxygens_on_one_Si": 12, "O_O_bonds": 0}, "structure_from_the_learned_potentials": {"cell_angstrom": [10.5, 10.5, 30.0], "elements": "O Si Si O O O Si O O O O Si O Si Si O Si Si O O O Si Si O O O O O O O O O Si O O O Si Si O O O Si O O O O Si O Si O Si O O O O Si O O Si Si O O Si Si O O Si O Si O O O Hf O O Hf O O Hf O O O Hf Hf Hf O O Hf O O Hf O O Hf O O O Hf O O O O O O Hf Hf O O O O O O O O O O O Hf Hf O O O O O O Hf Hf O O Hf O O Hf Hf Hf O O O O Hf O Hf Hf Hf Mo O O O O O O Mo Sc O O Mo O O O O O O O Mo Mo O O Sc O O O Mo O", "tags": "11011110011110101111101110110111100101000000001100000110011111001001000012212211222112212211122211111112211121121222122111212212221122222111122111111111111111111111111111111", "positions_angstrom": [[1.514, 2.468, 9.448], [1.378, 8.003, 9.29], [0.545, 3.571, 8.758], [1.968, 0.743, 11.491], [0.009, 4.536, 9.931], [10.12, 10.388, 10.685], [5.121, 1.853, 11.578], [4.433, 6.752, 5.171], [5.133, 9.379, 5.667], [8.284, 9.612, 13.948], [4.83, 5.482, 9.384], [9.489, 5.456, 10.771], [0.734, 9.063, 12.804], [8.955, 9.348, 6.808], [4.408, 10.31, 13.721], [5.259, 4.156, 5.227], [9.723, 3.697, 19.484], [6.921, 8.813, 14.05], [3.864, 9.118, 20.688], [5.743, 0.917, 10.414], [8.572, 4.501, 11.72], [8.358, 6.497, 8.061], [5.126, 8.416, 11.606], [6.356, 2.787, 12.054], [3.796, 2.541, 10.899], [4.256, 7.725, 7.608], [8.642, 6.29, 9.669], [10.257, 6.412, 11.869], [6.817, 6.023, 7.985], [3.244, 10.326, 14.855], [10.09, 7.742, 14.789], [5.698, 9.766, 14.519], [6.065, 10.215, 9.382], [9.848, 2.943, 7.784], [9.446, 10.3, 8.022], [4.083, 9.301, 12.487], [4.066, 5.213, 5.605], [2.205, 2.234, 10.901], [5.896, 3.523, 7.637], [5.955, 1.586, 5.712], [10.474, 4.151, 5.494], [6.244, 3.152, 6.091], [1.408, 8.662, 7.845], [2.59, 8.597, 5.604], [10.284, 9.016, 5.882], [8.441, 7.936, 7.382], [6.997, 4.172, 11.572], [10.201, 8.178, 9.515], [6.064, 0.06, 6.325], [7.864, 3.404, 5.905], [1.165, 8.214, 6.312], [2.559, 4.74, 5.158], [1.379, 4.453, 7.661], [7.656, 9.744, 9.61], [4.647, 1.217, 12.988], [1.242, 4.994, 6.109], [0.971, 6.608, 6.14], [2.409, 6.705, 9.162], [1.026, 9.91, 11.43], [9.319, 9.624, 9.501], [5.294, 8.939, 10.074], [6.868, 4.108, 9.961], [9.262, 3.897, 6.569], [3.867, 6.323, 8.398], [1.923, 8.914, 10.493], [5.434, 0.229, 7.825], [4.122, 8.143, 6.01], [6.482, 8.285, 12.54], [6.134, 4.733, 8.699], [9.126, 5.378, 7.211], [7.634, 10.082, 6.168], [3.843, 5.244, 7.204], [5.492, 5.714, 20.503], [5.527, 7.766, 23.026], [5.526, 10.489, 22.832], [8.84, 7.044, 16.285], [9.026, 7.766, 23.024], [7.278, 5.28, 24.787], [8.975, 7.271, 20.142], [9.147, 2.476, 20.322], [9.029, 10.489, 22.833], [0.276, 2.839, 24.837], [9.027, 3.987, 24.414], [3.36, 8.138, 18.959], [5.585, 6.756, 16.719], [3.776, 5.28, 24.787], [9.025, 2.515, 23.024], [0.28, 9.336, 18.271], [3.776, 8.088, 24.839], [7.276, 2.838, 24.843], [9.077, 0.423, 20.543], [7.328, 6.588, 17.64], [10.371, 0.996, 13.153], [9.028, 9.236, 24.416], [0.277, 8.088, 24.839], [0.278, 0.031, 24.79], [9.824, 1.428, 15.904], [1.844, 5.565, 20.743], [7.633, 2.876, 16.161], [2.133, 9.848, 18.939], [3.756, 6.384, 21.264], [9.411, 0.361, 18.457], [7.181, 6.606, 21.075], [0.276, 5.281, 24.787], [2.027, 3.986, 24.414], [7.446, 4.323, 17.694], [0.773, 4.111, 19.813], [5.531, 0.096, 19.184], [7.276, 0.029, 24.79], [3.924, 1.398, 21.117], [4.689, 6.473, 14.637], [9.028, 5.24, 22.83], [2.219, 7.751, 14.724], [2.027, 10.489, 22.832], [5.527, 5.24, 22.831], [5.527, 2.515, 23.027], [7.517, 10.486, 16.51], [5.527, 3.987, 24.414], [7.276, 6.651, 23.314], [4.989, 6.864, 18.823], [1.778, 3.829, 17.209], [9.607, 3.182, 17.905], [2.027, 2.514, 23.025], [3.729, 4.309, 13.09], [3.777, 2.839, 24.84], [3.776, 1.4, 23.315], [5.703, 2.021, 19.646], [7.277, 8.088, 24.841], [2.026, 5.24, 22.831], [2.027, 9.236, 24.415], [0.431, 0.881, 21.246], [10.206, 9.051, 20.163], [0.276, 6.65, 23.313], [5.528, 9.236, 24.416], [0.275, 1.4, 23.314], [2.026, 7.766, 23.023], [3.777, 0.03, 24.791], [7.069, 7.633, 15.251], [7.237, 2.208, 18.427], [2.322, 0.279, 20.721], [6.217, 5.278, 12.488], [7.276, 1.4, 23.316], [3.776, 6.651, 23.313], [5.882, 9.74, 20.874], [0.47, 2.619, 13.437], [4.199, 2.453, 18.199], [0.702, 5.43, 14.375], [4.476, 6.941, 11.516], [0.922, 9.9, 16.119], [9.622, 3.504, 14.061], [4.106, 8.413, 16.862], [2.501, 8.907, 15.927], [10.116, 9.871, 14.383], [8.813, 5.082, 19.353], [1.958, 6.952, 19.432], [8.344, 1.396, 16.957], [0.058, 6.53, 21.182], [6.115, 4.106, 19.583], [7.72, 9.049, 20.477], [1.377, 3.233, 11.93], [1.5, 2.643, 14.822], [1.821, 1.779, 19.267], [9.57, 7.72, 18.056], [0.805, 6.814, 13.379], [4.498, 5.799, 13.016], [7.02, 1.07, 21.113], [2.38, 6.514, 12.714], [10.434, 3.593, 16.118], [9.057, 5.148, 16.328], [3.328, 4.351, 19.823], [5.709, 4.848, 16.797], [2.629, 3.179, 18.612], [1.747, 8.026, 17.358]]}, "structure_after_r2SCAN": {"cell_angstrom": [10.5, 10.5, 30.0], "elements": "O Si Si O O O Si O O O O Si O Si Si O Si Si O O O Si Si O O O O O O O O O Si O O O Si Si O O O Si O O O O Si O Si O Si O O O O Si O O Si Si O O Si Si O O Si O Si O O O Hf O O Hf O O Hf O O O Hf Hf Hf O O Hf O O Hf O O Hf O O O Hf O O O O O O Hf Hf O O O O O O O O O O O Hf Hf O O O O O O Hf Hf O O Hf O O Hf Hf Hf O O O O Hf O Hf Hf Hf Mo O O O O O O Mo Sc O O Mo O O O O O O O Mo Mo O O Sc O O O Mo O", "tags": "11011110011110101111101110110111100101000000001100000110011111001001000012212211222112212211122211111112211121121222122111212212221122222111122111111111111111111111111111111", "positions_angstrom": [[1.53, 2.471, 9.409], [1.393, 8.017, 9.29], [0.545, 3.571, 8.758], [2.056, 0.799, 11.416], [-0.006, 4.523, 9.94], [10.177, 10.472, 10.616], [5.172, 1.97, 11.492], [4.433, 6.752, 5.171], [5.133, 9.379, 5.667], [8.247, 9.771, 13.75], [4.829, 5.478, 9.382], [9.507, 5.495, 10.767], [0.742, 9.158, 12.715], [8.955, 9.348, 6.808], [4.353, 10.465, 13.624], [5.259, 4.156, 5.227], [9.704, 3.99, 19.273], [6.877, 8.995, 13.913], [3.822, 9.46, 20.5], [5.868, 1.028, 10.376], [8.562, 4.6, 11.734], [8.358, 6.497, 8.061], [5.04, 8.528, 11.545], [6.353, 2.914, 12.062], [3.866, 2.622, 10.741], [4.256, 7.725, 7.608], [8.668, 6.324, 9.659], [10.291, 6.456, 11.851], [6.817, 6.023, 7.985], [3.183, 10.559, 14.735], [10.056, 7.92, 14.646], [5.658, 9.941, 14.402], [6.098, 10.285, 9.37], [9.848, 2.943, 7.784], [9.446, 10.3, 8.022], [4.007, 9.406, 12.438], [4.066, 5.213, 5.605], [2.284, 2.29, 10.832], [5.896, 3.523, 7.637], [5.955, 1.586, 5.712], [10.474, 4.151, 5.494], [6.244, 3.152, 6.091], [1.408, 8.662, 7.845], [2.59, 8.597, 5.604], [10.284, 9.016, 5.882], [8.441, 7.936, 7.382], [6.993, 4.289, 11.556], [10.223, 8.208, 9.549], [6.064, 0.06, 6.325], [7.864, 3.404, 5.905], [1.165, 8.214, 6.312], [2.559, 4.74, 5.158], [1.379, 4.453, 7.661], [7.67, 9.755, 9.615], [4.606, 1.345, 12.861], [1.242, 4.994, 6.109], [0.971, 6.608, 6.14], [2.406, 6.704, 9.158], [1.083, 9.991, 11.354], [9.336, 9.647, 9.506], [5.239, 9.073, 10.033], [6.906, 4.134, 9.944], [9.262, 3.897, 6.569], [3.867, 6.323, 8.398], [1.973, 8.969, 10.44], [5.434, 0.229, 7.825], [4.122, 8.143, 6.01], [6.408, 8.412, 12.443], [6.134, 4.733, 8.699], [9.126, 5.378, 7.211], [7.634, 10.082, 6.168], [3.843, 5.244, 7.204], [5.432, 5.988, 20.328], [5.473, 8.121, 22.799], [5.471, 10.845, 22.606], [8.778, 7.286, 16.148], [8.972, 8.121, 22.798], [7.224, 5.635, 24.56], [8.921, 7.584, 19.948], [9.088, 2.791, 20.113], [8.975, 10.844, 22.606], [0.222, 3.194, 24.61], [8.972, 4.342, 24.187], [3.319, 8.423, 18.821], [5.527, 6.99, 16.576], [3.721, 5.636, 24.561], [8.97, 2.87, 22.798], [0.229, 9.616, 18.095], [3.721, 8.444, 24.613], [7.222, 3.193, 24.616], [9.034, 0.75, 20.332], [7.273, 6.843, 17.489], [10.463, 1.133, 13.035], [8.974, 9.591, 24.189], [0.223, 8.443, 24.612], [0.223, 0.386, 24.563], [9.835, 1.712, 15.686], [1.789, 5.868, 20.54], [7.633, 3.153, 15.942], [2.086, 10.126, 18.738], [3.699, 6.751, 21.03], [9.378, 0.662, 18.251], [7.112, 6.925, 20.85], [0.221, 5.636, 24.561], [1.973, 4.341, 24.187], [7.405, 4.576, 17.519], [0.754, 4.394, 19.608], [5.471, 0.4, 18.97], [7.222, 0.384, 24.563], [3.871, 1.753, 20.884], [4.65, 6.637, 14.526], [8.974, 5.595, 22.603], [2.219, 7.957, 14.587], [1.973, 10.844, 22.606], [5.473, 5.595, 22.605], [5.473, 2.87, 22.8], [7.559, 10.767, 16.259], [5.473, 4.342, 24.188], [7.222, 7.006, 23.087], [4.923, 7.117, 18.632], [1.79, 4.237, 17.035], [9.616, 3.451, 17.7], [1.973, 2.87, 22.798], [3.778, 4.397, 13.029], [3.722, 3.194, 24.614], [3.722, 1.755, 23.089], [5.668, 2.323, 19.415], [7.223, 8.443, 24.615], [1.971, 5.595, 22.604], [1.972, 9.591, 24.188], [0.387, 1.216, 21.005], [10.152, 9.359, 19.979], [0.221, 7.005, 23.086], [5.473, 9.592, 24.189], [0.221, 1.755, 23.088], [1.972, 8.122, 22.796], [3.722, 0.385, 24.564], [7.028, 7.833, 15.105], [7.201, 2.488, 18.195], [2.279, 0.617, 20.488], [6.189, 5.448, 12.364], [7.221, 1.756, 23.089], [3.722, 7.006, 23.087], [5.846, 10.064, 20.667], [0.583, 2.742, 13.381], [4.17, 2.807, 17.98], [0.721, 5.647, 14.442], [4.397, 7.059, 11.407], [0.839, 10.124, 15.946], [9.76, 3.726, 13.898], [4.048, 8.683, 16.722], [2.445, 9.138, 15.794], [10.074, 10.054, 14.233], [8.791, 5.367, 19.134], [1.878, 7.272, 19.26], [8.361, 1.688, 16.726], [0.008, 6.841, 20.97], [6.091, 4.399, 19.392], [7.668, 9.369, 20.249], [1.52, 3.306, 11.877], [1.599, 2.826, 14.767], [1.791, 2.072, 18.994], [9.51, 8.005, 17.89], [0.816, 6.965, 13.346], [4.458, 5.927, 12.926], [6.964, 1.393, 20.89], [2.375, 6.562, 12.669], [10.484, 3.951, 15.955], [9.021, 5.407, 16.154], [3.312, 4.652, 19.669], [5.678, 5.09, 16.625], [2.604, 3.508, 18.424], [1.665, 8.258, 17.186]]}, "run_times": ["melt and quench of 2 cells with the learned potential PET-MAD, 64 runs (173 atoms): 3,276 to 6,754 s each on 4 vCPUs (AMD EPYC).", "r²SCAN relaxation, 128 runs (173 atoms): 110 to 1,056 s each on 16 vCPUs (AMD EPYC, Intel Xeon).", "HSE06 single point, 4 runs (173 atoms): 512 to 878 s each on 16 vCPUs (AMD EPYC, Intel Xeon)."]}